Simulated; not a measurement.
{"formula": "V4WPt5", "space_group": "P4/mmm", "property": "magnetic moments under pressure", "method": {"name": "r²SCAN, from cells of slightly less and more volume with the shape and atoms relaxed, at 0 K", "program": "dft", "known_error": "In our tests of r²SCAN on three strongly magnetic metals, the net moment's fall with pressure was within 12% of the measured one in two of them, but three times too small in YFe₂, and in 29 crystals whose d ln m/d ln V was 1 or more, another meta-GGA found no magnetic order in half, and typically differed by a factor of two in the rest."}, "notes": ["r²SCAN can give V, Cr or Mn moments that are too large, or that the real metal lacks, and may then make it far too soft. In one test, on ten metals in which a third or more of the atoms were of those elements and had at least 1 μB, three bulk moduli were 24 to 43% below the measured ones, and the rest within 18%.", "The values leave out spin–orbit coupling."], "caution": "The crystal's structure or ground state is in some doubt; see the notes after the results.", "structure": {"cell": {"a": 2.713, "c": 19.697}, "sites": [["V", "2g", 0, 0, 0.2049], ["V", "2g", 0, 0, 0.4017], ["W", "1a", 0, 0, 0], ["Pt", "1d", 0.5, 0.5, 0.5], ["Pt", "2h", 0.5, 0.5, 0.103], ["Pt", "2h", 0.5, 0.5, 0.3047]], "relaxed_in": "r²SCAN", "starting_structure": "a calculated one from the Alexandria database"}, "values": {"log_moment_slope_with_log_volume": 4.3, "hydrostatic_bulk_modulus_GPa": 220}, "ground_state": {"method": "r²SCAN", "program": "dft", "energy_above_hull_meV_per_atom": 47, "magnetic_order": "antiferromagnetic"}, "notes_on_the_results": {"notes": ["With 2% less and more volume (steps of 0.02 in ln V), and the shape and atoms relaxed, in the same magnetic order, the pressure changes by +4.58 and −4.21 GPa, which is a bulk modulus of 220 GPa. Each 1% of volume changes a by 0.35% and c by 0.29%.", "The integral of the spin density's size, which is 0.57 μB per atom, changes by −9.39% when squeezed and by +7.82% when stretched, so d ln m/d ln V is 4.30.", "The remaining notes are on the crystal's structure and ground state.", "Only some starts reach its moments, and DFT often gives such a metal moments that the real one lacks, so this one's may not be real."]}, "run_times": {"this_property": ["r²SCAN relaxation in a fixed cell, 5 runs (20 atoms, 324 k-points, spin-polarised): from 36 s (1 step) to 88 s (3 steps) on 16 vCPUs (AMD EPYC), summing to 5.9 min."]}}